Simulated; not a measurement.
{"formula": "Lu3SbO7", "space_group": "P-1", "property": "relaxed structure and formation energy", "method": {"name": "r²SCAN", "program": "dft", "known_error": "On oxides and halides in our tests, it missed measured formation enthalpies by 0.07 eV per atom and volumes by 1% on average. Its competing phases and elements may have used any of our builds. Put on one zero, their energies agreed within 0.13 meV per atom in nine of ten, but about one magnetic run in fifty ended in another state."}, "notes": ["A learned potential took the relaxation's first steps, and DFT finished it. No distortion of lower symmetry was looked for, except any that an order of spins or orbitals brings, so the crystal may be unstable against one.", "The values with spin–orbit coupling rest on a further run, with no atom moved. All the others leave it out.", "The hull is built from a list of measured and predicted phases of these elements, in the same method. Most of those were relaxed by a learned potential and then loosely by DFT, which in a few left the potential's cell as it was.", "A label such as Lu1 counts that element's sites, in the structure's order.", "The formation energy is relative to hcp Lu (ferromagnetic in r²SCAN, unlike the real metal; the moments lower that metal by about 25 meV per Lu atom), rhombohedral Sb and O₂ molecules.", "The gap in r²SCAN is typically 20 to 30% too narrow, by our tests.", "With spin–orbit coupling a gap in r²SCAN is usually too narrow, so it needn't be nearer the real one than the gap without."], "caution": "Some of these results are doubtful; see the notes after them.", "structure": {"cell": {"a": 6.273, "b": 6.332, "c": 7.398, "alpha": 73.26, "beta": 89.72, "gamma": 81.72}, "sites": [["Lu", "2i", 0.2652, 0.4672, 0.3885], ["Lu", "2i", 0.2661, 0.4627, 0.8841], ["Lu", "2i", 0.4592, 0.9944, 0.2509], ["Sb", "1a", 0, 0, 0], ["Sb", "1b", 0, 0, 0.5], ["O", "2i", 0.0705, 0.663, 0.6139], ["O", "2i", 0.0759, 0.6762, 0.043], ["O", "2i", 0.1038, 0.9299, 0.2682], ["O", "2i", 0.2919, 0.0651, 0.5178], ["O", "2i", 0.2934, 0.0692, 0.9508], ["O", "2i", 0.4436, 0.3494, 0.1663], ["O", "2i", 0.457, 0.3605, 0.6574]], "relaxed_in": "r²SCAN", "before_relaxation": {"source": "a guess, made by putting other elements into another crystal's structure, and relaxing or resizing it with learned potentials", "space_group": "P-1", "cell": {"a": 6.271, "b": 6.324, "c": 7.392, "alpha": 73.19, "beta": 89.75, "gamma": 81.75}, "sites": [["Lu", "2i", 0.2641, 0.4695, 0.3873], ["Lu", "2i", 0.2658, 0.4638, 0.8834], ["Lu", "2i", 0.4612, 0.9944, 0.251], ["Sb", "1a", 0, 0, 0], ["Sb", "1b", 0, 0, 0.5], ["O", "2i", 0.0706, 0.6618, 0.614], ["O", "2i", 0.0764, 0.6753, 0.0441], ["O", "2i", 0.1049, 0.9282, 0.2686], ["O", "2i", 0.292, 0.0657, 0.5176], ["O", "2i", 0.2936, 0.0694, 0.9508], ["O", "2i", 0.4431, 0.3492, 0.1664], ["O", "2i", 0.4571, 0.36, 0.6575]]}}, "values": {"formation_energy_eV_per_atom": -3.202, "energy_above_hull_meV_per_atom": 0, "cohesive_energy_eV_per_atom": 6.42, "band_gap_eV": 3.55, "gap_is_direct": false, "least_direct_gap_eV": 3.58, "density_g_per_cm3": 9.05, "volume_Å3_per_atom": 12.65, "magnetic_order": "none", "formation_energy_with_spin_orbit_eV_per_atom": -3.194, "band_gap_with_spin_orbit_eV": 3.43, "least_direct_gap_with_spin_orbit_eV": 3.45, "dimensions_of_bonding": 3, "is_polar": false, "nearest_neighbours_Å": {"Sb–O": 1.95, "Lu–O": 2.14}, "neighbours": {"Lu1": "8 O at 2.16 to 2.84 Å [distorted LuO₈ cube]", "Lu2": "7 O at 2.25 to 2.43 Å", "Lu3": "7 O at 2.14 to 2.36 Å", "Sb1 and Sb2": "6 O at 1.95 to 2.04 Å [SbO₆ octahedron, angles 82 to 98°]", "O1, O2 and O4": "1 Sb at 1.95 to 2.04 Å and 3 Lu at 2.23 to 2.71 Å", "O3": "2 Sb at 1.98 and 1.99 Å (137° apart) and 2 Lu at 2.32 and 2.84 Å", "O5": "1 Sb at 1.96 Å and 3 Lu (1 at 2.22, 1 at 2.35 and 1 at 2.38 Å)", "O6": "4 Lu at 2.14 to 2.29 Å", "O7": "4 Lu at 2.14 to 2.25 Å"}, "shortest_distances_of_other_pairs_Å": {"Lu–Sb": 3.41, "Lu–Lu": 3.46, "Sb–Sb": 3.7}, "lowest_mixture_of_other_formulas": [{"formula": "LuSbO4", "space_group": "P2_1/c", "share_of_atoms": 0.545, "formation_energy_eV_per_atom": -2.601, "structure_is_from": "the Materials Project"}, {"formula": "Lu2O3", "space_group": "Ia-3", "share_of_atoms": 0.455, "formation_energy_eV_per_atom": -3.86, "structure_is_from": "the Materials Project"}], "energy_above_that_mixture_meV_per_atom": -29}, "notes_on_the_results": {"notes": ["Through its 8 O, Lu1 shares edges with 9 Lu and 3 Sb. Through its 7 O, Lu2 shares edges with 8 Lu and 1 Sb, and corners with 1 Lu and 2 Sb. Through its 7 O, Lu3 shares edges with 7 Lu and 2 Sb, and corners with 1 Lu and 2 Sb. Through its 6 O, each Sb shares edges with 6 Lu, and corners with 4 Lu and 2 Sb (Sb–O–Sb 137°).", "Another structure of this formula, one built by analogy with a form of Tb₃SbO₇, in space group Cmcm, lies 2 meV per atom above the crystal, which counts as a tie, and has nearly the same volume.", "The relaxed crystal is itself among the listed phases, one built by analogy with a form of Tb₃SbO₇.", "No moments survive from a start with parallel spins.", "The band gap is indirect, from a point near k = (−0.5, 0.08, 0.36) to Γ. The least direct gap lies at Γ. Here k is in the reciprocal axes of the conventional cell.", "Its band edges weren't searched for again with spin–orbit coupling, so its gap with that may be too wide."]}, "run_times": {"relaxation_and_ground_state": ["The learned potential PET-MAD, first guess at the structure, which DFT may not use (22 atoms): 14 s on 4 vCPUs (AMD EPYC).", "r²SCAN single point, 2 runs (22 atoms): 13 s (36 k-points, spin-polarised) and 32 s (144 k-points) on 16 vCPUs (Intel Xeon).", "r²SCAN single point (22 atoms, 24 k-points): 26 s on 4 vCPUs (Intel Xeon).", "r²SCAN relaxation (22 atoms, 36 k-points, 6 steps): 15 s on 16 vCPUs (Intel Xeon).", "r²SCAN single point with band energies, 4 runs (22 atoms, 36 k-points): from 9 s (bands at 15 k-points) to 36 s (bands at 150 k-points) on 16 vCPUs (Intel Xeon), summing to 84 s.", "r²SCAN+SOC single point with band energies (22 atoms, 24 k-points, bands at 13 k-points): 42 s on 16 vCPUs (Intel Xeon).", "Together these used 52 vCPU-minutes."]}}